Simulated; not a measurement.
{"formula": "MnF2", "space_group": "P4_2/mnm", "property": "the elastic constants, and the bulk, shear and Young's moduli", "method": {"name": "small strains, starting from the crystal as relaxed in MS2", "program": "VASP 6.6.1", "run_in": "MS2", "as_run": ["VASP strained the relaxed crystal, in MS2."], "in_general": "The cell is strained slightly along each independent direction, its atoms are relaxed, and the elastic constants are read from the stresses, in the ground state's own method and magnetic order. The moduli are Hill's means for a dense polycrystal at 0 K. They say how a perfect crystal gives at first, and nothing of when it yields or breaks. Our DFT code, VASP or ABINIT gives the forces and stresses, and our own scripts fit the constants to them. Outside our DFT code they also relax the atoms, and they correct VASP's stress for its cutoff."}, "notes": ["VASP strained the relaxed crystal, in MS2."], "caution": "Some of these results are doubtful; see the notes after them.", "values": {"bulk_modulus_in_GPa": 93, "shear_modulus_in_GPa": 27, "Young's_modulus_in_GPa": 75}, "structure": {"cell": {"a": 4.881, "c": 3.312}, "sites": [["Mn", "2a", 0, 0, 0], ["F", "4f", 0.3054, 0.3054, 0]], "relaxed_in": "MS2", "starting_structure": "a measured one from the Crystallography Open Database"}, "notes_on_the_results": {"notes": ["Elastic constants in GPa (atoms relaxed under strains of about 1%, x along a and y in the plane of a and b): C₁₁ = 104, C₁₂ = 84.9, C₁₃ = 78.0, C₃₃ = 163, C₄₄ = 26.2, C₆₆ = 67.8.", "A polycrystal, by Hill's mean: bulk modulus 93.2 GPa, shear modulus 27.4 GPa, Young's modulus 74.8 GPa, Poisson's ratio 0.37. The crystal is so anisotropic that the mean is only a rough guide, since Reuss's and Voigt's bounds put the shear modulus between 22.0 and 32.7 GPa."]}, "run_times": {"this_calculation": ["The learned potential PET-OMat, finite-difference Hessian to precondition DFT's relaxation, 5 runs (6 atoms): 9 s each on 4 vCPUs (Intel Xeon), summing to 45 s.", "VASP, MS2 relaxation in a fixed cell for the elastic constants, 5 runs (6 atoms, 216 k-points, spin-polarised, 3 steps): 4.2 to 8.6 min each on 16 vCPUs, summing to 31 min.", "Together these used 8.2 vCPU-hours."]}}